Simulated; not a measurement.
{"material": "amorphous Si oxynitride with 78% N", "nominal_atomic_percent": {"N": 46.02, "O": 12.98, "Si": 41.0}, "how_its_cells_were_made": "The learned potential PET-MAD-S 1.6 cooled 6 melts of about 100 atoms (starting temperature 3500 to 4300 K) at 78 to 95 K/ps, with its pressure corrected to DFT's, to 45% of their starting temperature, and then to 300 K in a few ps. VASP, in r²SCAN+rVV10 without spin, then relaxed each glass's atoms and volume at 0 K. Springs kept the hot anions from pairing. So fast a quench leaves more disorder than a real glass has, and the composition may really crystallise or unmix.", "cell": "Number 2 of 6. One cell's values scatter about the glass's.", "atoms_in_the_cell": {"N": 46, "O": 13, "Si": 41}, "structure": {"method": "A learned potential's quench, last relaxed in r²SCAN+rVV10 by our DFT code.", "cubic_cell_side_angstrom": 10.433, "positions_angstrom": {"N": [[6.94, 9.88, 0.79], [7.11, 2.51, 0.43], [5.37, 10.08, 5.81], [1.3, 6.24, 1.4], [0.76, 9.0, 2.43], [9.38, 9.95, 0.65], [2.85, 2.5, 3.51], [6.77, 6.3, 1.48], [1.58, 2.77, 8.63], [3.61, 1.45, 10.09], [9.28, 1.09, 6.37], [3.03, 0.63, 7.17], [8.76, 4.5, 1.62], [0.4, 9.36, 5.31], [2.65, 9.66, 9.66], [3.95, 7.08, 2.32], [0.47, 3.36, 2.29], [3.92, 8.58, 7.12], [2.82, 6.3, 6.23], [2.52, 3.75, 0.86], [5.69, 9.1, 3.17], [2.8, 6.45, 9.0], [7.69, 4.85, 9.27], [1.2, 4.39, 5.28], [0.4, 0.9, 3.62], [0.45, 0.26, 8.38], [7.85, 5.69, 4.09], [1.18, 2.04, 5.93], [3.02, 9.28, 4.32], [1.4, 0.94, 1.33], [0.58, 7.96, 10.16], [3.92, 9.88, 1.63], [9.0, 7.45, 1.8], [7.18, 3.07, 3.35], [9.7, 4.0, 7.38], [0.53, 4.98, 9.89], [7.88, 7.57, 9.72], [8.85, 1.45, 2.13], [5.86, 1.31, 2.42], [1.32, 8.22, 7.68], [9.12, 8.89, 7.49], [5.19, 6.09, 10.19], [7.88, 6.37, 6.98], [4.99, 4.18, 1.95], [1.5, 7.05, 3.96], [9.3, 3.32, 4.51]], "O": [[9.53, 2.92, 9.88], [3.86, 3.89, 5.66], [3.99, 3.87, 9.07], [7.29, 4.03, 6.23], [5.27, 10.38, 8.6], [8.2, 0.68, 9.02], [6.5, 8.31, 7.72], [2.84, 4.95, 3.22], [0.03, 6.75, 6.05], [7.61, 0.17, 4.25], [5.51, 6.11, 5.23], [7.27, 8.18, 5.11], [4.95, 5.6, 7.58]], "Si": [[2.44, 6.41, 2.73], [8.21, 8.64, 0.66], [8.05, 0.79, 0.28], [1.35, 8.78, 4.02], [7.11, 6.6, 5.39], [8.11, 4.77, 7.52], [8.24, 3.73, 0.06], [5.12, 5.95, 1.5], [7.44, 1.35, 3.18], [9.27, 3.15, 2.72], [3.7, 0.3, 8.78], [4.05, 8.76, 2.95], [8.17, 6.01, 2.38], [1.39, 6.46, 9.95], [6.45, 9.49, 4.62], [0.93, 4.45, 1.09], [6.91, 6.22, 10.15], [10.36, 0.12, 1.98], [3.63, 9.82, 5.9], [1.41, 1.95, 2.73], [2.78, 7.41, 7.54], [2.46, 3.23, 5.09], [1.13, 9.22, 9.06], [5.61, 10.19, 1.8], [3.4, 3.71, 2.36], [9.24, 0.23, 7.82], [1.52, 1.38, 7.56], [2.78, 0.23, 0.63], [5.41, 9.34, 7.38], [7.97, 7.78, 8.01], [6.16, 2.9, 1.85], [2.89, 2.95, 9.8], [0.21, 7.75, 1.42], [7.77, 4.03, 4.65], [1.36, 6.07, 5.38], [4.3, 5.44, 6.1], [0.0, 0.63, 5.25], [4.2, 5.45, 9.01], [0.03, 8.3, 6.61], [10.35, 3.37, 5.86], [0.14, 3.67, 8.84]]}}, "density": {"method": "The volume that VASP's r²SCAN+rVV10 gave after the learned potential's quench.", "known_error": "It was 4% from the measured density (root mean square) in 45 oxide glasses and dense films.", "g_per_cm3": 2.93}, "thermal_conductivity": {"method": "Calculated by the harmonic theory of Allen and Feldman, in r²SCAN+rVV10 without spin, by our plane-wave PAW DFT code. That relaxed the cell's atoms again at its volume, to 0.003 eV/Å, and found its force constants by perturbation theory, at 500 eV and Γ. They were interpolated to 4×4×4 wavevectors, with the long-ranged forces of the Born charges. A mode's diffusivity sums its couplings to the others by the heat flux, and we gave that sum's delta function a Gaussian's standard deviation of 1.8 meV, which is four spacings of the lower half of the modes. The modes have Bose–Einstein statistics, and the structure is frozen at every temperature. Anharmonicity, the long free paths of sound waves, any electrons' heat and a film's interfaces are left out.", "known_error": "It usually reads low, and it failed its check on films. For about 55 bulk oxide glasses at room temperature, it gave a median 0.8 of the measured value, and 0.65 to 1.1 for eight in ten. About a quarter of those were measured as diffusivities, which we multiplied by our own heat capacities. For 19 oxide and nitride films the median was 0.8 too, but that range was 0.5 to 1.6, and it predicted the changes between one laboratory's films no better than assuming none. In–Zn and In–Ga–Zn oxides read 0.45 to 0.75, and no oxide of Hf or Zr could be checked. Other temperatures are nearly unchecked, and the cold values can be much lower still, as Si₃N₄'s was at 100 K.", "cautions": ["Some of these results are doubtful; see the notes after them."], "at_300_k_w_per_m_k": 1.31, "along_x_y_and_z_at_300_k_w_per_m_k": [1.19, 1.28, 1.46], "by_temperature_w_per_m_k": {"100 K": 0.474, "150 K": 0.769, "200 K": 1.0, "250 K": 1.18, "300 K": 1.31, "400 K": 1.49, "500 K": 1.61, "600 K": 1.68}, "notes_on_the_results": {"cautions": ["In this cell, halving or doubling the Gaussian changes the value at 100 K by 13%."]}}, "dielectric_response": {"method": "Perturbation theory in r²SCAN+rVV10 by our DFT code, on a shifted 2×2×2 mesh, with the ions' part from the harmonic modes at Γ. One soft mode can dominate that part in a cell.", "known_error": "These weren't themselves checked against measurements. In 356 oxide cells both constants were a median 2% above those of a method in VASP, whose static constant erred by about 25% against measured oxides. That one was 1.6 to 1.8 times too high for five of nine films with much La or Zr, and only 0.4 to 0.6 of the four highest measured constants, those of Nb₂O₅, SrTa₂O₆, LaLuO₃ and a bismuth borate.", "electronic_dielectric_constant": 3.7, "static_dielectric_constant": 7.73, "mean_born_charges_e": {"N": -2.36, "O": -1.94, "Si": 3.26}}, "run_times": ["r²SCAN+rVV10 relaxation, perturbation theory with a field and Allen–Feldman sums in our DFT code (100 atoms): 367 s on 16 vCPUs (AMD EPYC)."]}